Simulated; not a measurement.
{"formula": "CaSiO3", "space_group": "P-1", "property": "band gap's change with temperature", "method": {"name": "the non-adiabatic theory of Allen, Heine and Cardona, with r²SCAN's electrons and harmonic phonons from displaced atoms in a supercell, and a learned potential's thermal expansion", "program": "VASP 6.6.1, with our DFT code for the Born charges, the electronic permittivity and the expansion's effect on the gap; UPET 0.3.1 for the learned potentials; phonopy 4.13.0 to test the phonons; and our own scripts for the force constants, the longest polar waves, Fröhlich's estimate and the expansion", "known_error": "In our tests on tetrahedral group IV, III–V and II–VI semiconductors, 12 slopes near 300 K were typically 12% off measurement, mostly too gentle, and 15 zero-point shifts 40% off (most against the values in Miglio et al., arXiv:2011.12765), mostly too large in size, but other crystals may err far more: in LiH the method missed nearly all of the gap's measured fall from 0 to 300 K."}, "notes": ["Each shift, and each change of the cell, is from the static crystal, whose atoms are at rest. A band edge's shift is positive upward in energy. The edges' wave vectors are the ground state's, and a real or warm crystal may order its valleys otherwise. Excitons, spin–orbit coupling and the phonons' anharmonicity are left out.", "The thermal expansion is by the quasi-harmonic approximation to first order, in the learned potential PET-OMAD, on a structure that the potential relaxed and DFT didn't. Its strains are put on the cell that is given, and DFT gives their effect on the gap.", "Such potentials' expansions are typically 10 to 20% off measurement, and sometimes far more, and they often err on which axis expands more.", "The phonons were calculated in one supercell, of 60 atoms and with one wave vector for its electrons, and interpolated to a mesh of 12×12×12, with a correction for longer polar waves.", "A broadening of the levels by 20 meV leaves the polar phonons' part of the slope unsure by about 20%, and usually too steep.", "Fröhlich's binding, αħω, is what the field of the polar phonons alone would give a carrier at its band edge, and is only for comparison. Its mass is the square of the mean of √m over directions and over the edge's bands, a polar phonon's energy from the edge.", "A band edge's k is in the reciprocal vectors of the cell that is given.", "The gap at 300 K is the ground state's gap plus the shift, so it has that gap's error.", "The remaining notes are on the crystal's structure and ground state.", "The gap in r²SCAN is typically 20 to 30% too narrow, by our tests."], "caution": "Some of these results are doubtful; see the notes after them.", "structure": {"cell": {"a": 7.075, "b": 7.32, "c": 7.925, "alpha": 103.42, "beta": 95.33, "gamma": 90.05}, "sites": [["Ca", "2i", 0.0289, 0.2509, 0.0054], ["Ca", "2i", 0.2602, 0.9235, 0.6996], ["Ca", "2i", 0.2633, 0.4293, 0.7039], ["Si", "2i", 0.2302, 0.5462, 0.3152], ["Si", "2i", 0.2308, 0.1119, 0.3149], ["Si", "2i", 0.4434, 0.7763, 0.103], ["O", "2i", 0.0346, 0.5634, 0.1983], ["O", "2i", 0.0357, 0.036, 0.1963], ["O", "2i", 0.2348, 0.1266, 0.5183], ["O", "2i", 0.2358, 0.6328, 0.5199], ["O", "2i", 0.2724, 0.3208, 0.2801], ["O", "2i", 0.2998, 0.731, 0.9288], ["O", "2i", 0.3298, 0.2267, 0.9021], ["O", "2i", 0.4063, 0.6293, 0.2296], ["O", "2i", 0.4075, 0.9877, 0.2273]], "relaxed_in": "r²SCAN", "starting_structure": "a measured one from the Crystallography Open Database"}, "values": {"slope_at_300_K_meV_per_K": -1.04, "zero_point_shift_meV": -751, "shift_at_300_K_meV": -920, "change_from_0_to_300_K_meV": -169, "band_gap_at_300_K_in_r²SCAN_eV": 4.65, "by_vibrations_at_a_fixed_lattice": {"slope_at_300_K_meV_per_K": -0.97, "zero_point_shift_meV": -720, "shift_at_300_K_meV": -881}, "by_thermal_expansion": {"slope_at_300_K_meV_per_K": -0.06, "zero_point_shift_meV": -30, "shift_at_300_K_meV": -39}, "valence_edge_at_a_fixed_lattice": {"at": "the zone-boundary point k = (0.5, 0.5, −0.5)", "slope_at_300_K_meV_per_K": 0.62, "zero_point_shift_meV": 492, "shift_at_300_K_meV": 598}, "conduction_edge_at_a_fixed_lattice": {"at": "Γ", "slope_at_300_K_meV_per_K": -0.35, "zero_point_shift_meV": -228, "shift_at_300_K_meV": -283}, "frohlich_coupling": {"hole": 10, "electron": 2.3}, "frohlich_binding_meV": {"hole": 694, "electron": 161}, "frohlich_mass_m_e": {"hole": 9.3, "electron": 0.5}, "mean_electronic_permittivity": 2.7, "mean_static_permittivity": 7.0, "mean_polar_phonon_meV": 69, "mean_phonon_meV": 57, "rms_displacement_along_one_axis_pm": {"O": {"0 K": 5.9, "300 K": 9.3}, "Si": {"0 K": 4.1, "300 K": 6.9}, "Ca": {"0 K": 4.7, "300 K": 8.1}}, "volume_change_in_a_learned_potential_percent": {"0 K": 0.77, "300 K": 1.01}, "axes_change_at_300_K_in_a_learned_potential_percent": {"a": 0.15, "b": 0.36, "c": 0.47}}, "measured": ["Measured: static permittivity 6.17 (wollastonite, 293 K).", "Measured: static permittivity 6 (wollastonite).", "Measured: static permittivity 6.6 (wollastonite, ceramic, at 1 MHz)."], "ground_state": {"method": "r²SCAN", "program": "our DFT code", "energy_above_hull_meV_per_atom": 0, "band_gap_eV": 5.57, "magnetic_order": "none"}, "notes_on_the_results": {"notes": ["A second learned potential, PET-MAD, gives its own expansion, likewise of a structure that it relaxed, which moves the gap by −30 meV at 0 K and −37 meV at 300 K, with a slope of −0.056 meV/K.", "Halving that mesh moves the shifts at 0 and 300 K by 12 and 6 meV, and the slope by 0.03 meV/K.", "A hole couples so strongly that it may well trap itself, which this theory leaves out.", "In VASP's runs for the vibrations, the gap between the wave vectors of the ground state's edges is 5.56 eV before any shift."]}, "run_times": {"this_property": ["Our DFT code, r²SCAN single point (30 atoms, 24 k-points): 17 s on 4 vCPUs (AMD EPYC).", "Our DFT code, r²SCAN single point, 7 runs (30 atoms, 96 k-points): 16 to 26 s each on 16 vCPUs (AMD EPYC), summing to 2.1 min.", "Our DFT code, r²SCAN DFPT permittivity and Born charges with their ground state (30 atoms, 24 k-points, further k-points of its own for the field's response): 25 s on 16 vCPUs (AMD EPYC).", "The learned potential PET-OMAD, relaxation, and quasi-harmonic phonons in supercells (30-atom unit cell): 7.2 min on 16 vCPUs (AMD EPYC).", "Our DFT code, r²SCAN single point with band energies, 7 runs (30 atoms, 24 k-points): from 12 s (bands at 49 k-points) to 20 s (bands at 53 k-points) on 16 vCPUs (AMD EPYC), summing to 2.0 min.", "The learned potential PET-MAD, relaxation, and quasi-harmonic phonons in supercells (30-atom unit cell): 11 min on 16 vCPUs (AMD EPYC)."]}}